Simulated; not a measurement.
{"formula": "SrFeCl4", "space_group": "I4_122", "property": "magnetic ground state among collinear orders", "method": {"name": "r²SCAN+U+rVV10 (U = 2.5 eV on Fe)", "program": "dft", "known_error": "On oxides and halides with a U in our tests, it told rightly whether a magnet has a net moment or is an antiferromagnet in 158 of 184, missed measured ordered moments by 0.3 μB on average, and gave an order to 10 of 11 that really have none. Its competing phases and elements may have used any of our builds. Put on one zero, their energies agreed within 0.13 meV per atom in nine of ten, but about one magnetic run in fifty ended in another state."}, "notes": ["The moments are spins alone, and a site's is that within a sphere whose radius is about 0.4 of its atom's shortest bond.", "In our tests on five chlorides and bromides, the gap in r²SCAN with a U was up to 1.5 eV too narrow.", "With a U, an order of the d orbitals can distort a crystal far more than it really does."], "caution": "Some of these results are doubtful; see the notes after them.", "structure": {"cell": {"a": 9.203, "c": 8.214}, "sites": [["Sr", "4a", 0, 0, 0], ["Fe", "4b", 0, 0, 0.5], ["Cl", "16g", 0.0064, 0.1868, 0.3132]], "relaxed_in": "r²SCAN+U+rVV10 (U = 2.5 eV on Fe)", "starting_structure": "a calculated one from the Alexandria database"}, "values": {"magnetic_order": "antiferromagnetic", "kind_of_order_is_decided_in_this_method": true, "net_moment_μB_per_formula_unit": 0.0, "site_moments_μB": {"Fe": [3.5, -3.5], "Cl": [0.04, -0.04]}, "list_of_orders": [{"order": "the ground state's order (spins opposed in all of the Fe–Fe pairs at 5.04 Å)", "energy_meV_per_magnetic_atom": -1.7}, {"order": "spins opposed in 1/4 of the Fe–Fe pairs at 5.04 Å", "energy_meV_per_magnetic_atom": -1.2}, {"order": "spins opposed in half of the Fe–Fe pairs at 5.04 Å", "energy_meV_per_magnetic_atom": -0.9}, {"order": "spins opposed in 3/4 of the Fe–Fe pairs at 5.04 Å", "energy_meV_per_magnetic_atom": -0.6}, {"order": "parallel spins", "energy_meV_per_magnetic_atom": 0}]}, "ground_state": {"method": "r²SCAN+U+rVV10", "program": "dft", "energy_above_hull_meV_per_atom": 78}, "notes_on_the_results": {"notes": ["By their coarse meshes of k-points, the list's energies can be several meV off.", "The crystal's relaxation began in space group I4_1/amd with 12 atoms in the primitive cell, and didn't keep that symmetry.", "Spins are opposed in all of the Fe–Fe pairs at 5.04 Å. The spins form alternating (110) layers, 3.3 Å apart.", "This is the lowest state found from six collinear starts. The list's distances and energies, per Fe, are from rougher runs with fewer k-points, on the structure relaxed from parallel spins. With the full k-points, and relaxed only where that promised a gain, this state lies 1.7 meV per Fe below parallel spins. Relaxing this order promised next to no gain, so its structure is the one to which the parallel start relaxed. The list leaves out the state without moments, which lies at +3955.", "The electrons with a U may settle in several states, and this is the lowest that a search found in this cell. The orbitals with a U have less symmetry than the starting structure, and the atoms were free to follow. A run that starts from free atoms' orbitals, with high parallel spins, ends instead in another insulating state. That lies 7 meV per atom above the lowest state that a search of the orbitals finds, with both on a starting guess that a learned potential had relaxed and DFT hadn't."]}}